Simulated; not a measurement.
{"series": "Responses to fields and strains: Fluorite oxides with 1 Ca on cation sites and 1 anion vacancy, in a cell of 32 formula units, as a (111) film at +2% strain", "what_changes": "the host", "about": "These values are gathered from the members' own records, and the series may have further members that aren't given here. A pair of members is compared in the methods that have both. The methods disagree on it if two put it in opposite orders, each by more than any stated margin, and it's otherwise too close to tell if one is within that margin. Signs are counted likewise. A percentage is null where the mean size is within the margin. Agreement between methods doesn't show that they're right.", "quantities": [{"quantity": "the polar phase's static permittivity normal to the film", "methods_and_checks": ["DFT, for one domain at 0 K, from structures that the learned potential PET-MAD proposed. Each functional has its own relaxations. Against measurements, the static permittivity of stress-free cells in r²SCAN+rVV10 had errors of −31 to +145% (8 values) in HfO2 and its alloys and −11 to +27% (6 values) in ZrO2 and its alloys."], "members": [{"member": "Hf0.5Zr0.5O2", "r²SCAN+rVV10": 25.0, "r²SCAN": 25.5, "PBEsol": 26.1, "LDA": 26.3}, {"member": "HfO2", "r²SCAN+rVV10": 21.9, "r²SCAN": 22.5, "PBEsol": 23.2, "LDA": 22.4}, {"member": "ZrO2", "r²SCAN+rVV10": 28.1, "r²SCAN": 28.5, "PBEsol": 29.1, "LDA": 29.6}], "agreement": {"margin": 0.3, "all methods": {"on_each_member's_sign": {"agree": 3, "disagree": 0}, "on_each_pair's_order": {"agree": 3, "disagree": 0}}, "r²SCAN against r²SCAN+rVV10": {"on_each_member's_sign": {"agree": 3, "disagree": 0}, "on_each_pair's_order": {"agree": 3, "disagree": 0}, "mean_difference": 0.5, "mean_absolute_difference_as_percent_of_the_mean_size": 2.0, "mean_absolute_difference_in_changes_between_members_as_percent_of_their_mean_size": 3.2}, "PBEsol against r²SCAN+rVV10": {"on_each_member's_sign": {"agree": 3, "disagree": 0}, "on_each_pair's_order": {"agree": 3, "disagree": 0}, "mean_difference": 1.13, "mean_absolute_difference_as_percent_of_the_mean_size": 4.5, "mean_absolute_difference_in_changes_between_members_as_percent_of_their_mean_size": 4.8}, "LDA against r²SCAN+rVV10": {"on_each_member's_sign": {"agree": 3, "disagree": 0}, "on_each_pair's_order": {"agree": 3, "disagree": 0}, "mean_difference": 1.1, "mean_absolute_difference_as_percent_of_the_mean_size": 4.4, "mean_absolute_difference_in_changes_between_members_as_percent_of_their_mean_size": 16.1}}}, {"quantity": "the polar phase's e33, in C/m²", "methods_and_checks": ["DFT, for one domain at 0 K, from structures that the learned potential PET-MAD proposed. Each functional has its own relaxations. Signs are for an axis along the polarisation, as counted from the fluorite structure. This quantity wasn't checked against measurements in HfO2 or ZrO2."], "members": [{"member": "Hf0.5Zr0.5O2", "r²SCAN+rVV10": -1.2, "r²SCAN": -1.18, "PBEsol": -1.14, "LDA": -1.14}, {"member": "HfO2", "r²SCAN+rVV10": -1.25, "r²SCAN": -1.31, "PBEsol": -1.18, "LDA": -1.17}, {"member": "ZrO2", "r²SCAN+rVV10": -1.26, "r²SCAN": -1.19, "PBEsol": -1.18, "LDA": -1.18}], "agreement": {"margin": 0.015, "all methods": {"on_each_member's_sign": {"agree": 3, "disagree": 0}, "on_each_pair's_order": {"agree": 1, "disagree": 0, "too_close_to_tell": 2}}, "r²SCAN against r²SCAN+rVV10": {"on_each_member's_sign": {"agree": 3, "disagree": 0}, "on_each_pair's_order": {"agree": 1, "disagree": 0, "too_close_to_tell": 2}, "mean_difference": 0.01, "mean_absolute_difference_as_percent_of_the_mean_size": 4.0, "mean_absolute_difference_in_changes_between_members_as_percent_of_their_mean_size": 216.7}, "PBEsol against r²SCAN+rVV10": {"on_each_member's_sign": {"agree": 3, "disagree": 0}, "on_each_pair's_order": {"agree": 2, "disagree": 0, "too_close_to_tell": 1}, "mean_difference": 0.07, "mean_absolute_difference_as_percent_of_the_mean_size": 5.7, "mean_absolute_difference_in_changes_between_members_as_percent_of_their_mean_size": 33.3}, "LDA against r²SCAN+rVV10": {"on_each_member's_sign": {"agree": 3, "disagree": 0}, "on_each_pair's_order": {"agree": 2, "disagree": 0, "too_close_to_tell": 1}, "mean_difference": 0.0733, "mean_absolute_difference_as_percent_of_the_mean_size": 5.9, "mean_absolute_difference_in_changes_between_members_as_percent_of_their_mean_size": 33.3}}}, {"quantity": "the polar phase's d33 with its plane clamped, in pm/V", "methods_and_checks": ["DFT, for one domain at 0 K, from structures that the learned potential PET-MAD proposed. Each functional has its own relaxations. Signs are for an axis along the polarisation, as counted from the fluorite structure. This quantity wasn't checked against measurements in HfO2 or ZrO2."], "members": [{"member": "Hf0.5Zr0.5O2", "r²SCAN+rVV10": 0.38, "r²SCAN": -0.23, "PBEsol": 0.38, "LDA": 2.68}, {"member": "HfO2", "r²SCAN+rVV10": -0.41, "r²SCAN": -0.93, "PBEsol": -0.26, "LDA": 0.57}, {"member": "ZrO2", "r²SCAN+rVV10": 1.02, "r²SCAN": 0.41, "PBEsol": 1.06, "LDA": 4.5}], "agreement": {"margin": 0.05, "all methods": {"on_each_member's_sign": {"agree": 1, "disagree": 2}, "on_each_pair's_order": {"agree": 3, "disagree": 0}}, "r²SCAN against r²SCAN+rVV10": {"on_each_member's_sign": {"agree": 2, "disagree": 1}, "on_each_pair's_order": {"agree": 3, "disagree": 0}, "mean_difference": -0.58, "mean_absolute_difference_as_percent_of_the_mean_size": 96.1, "mean_absolute_difference_in_changes_between_members_as_percent_of_their_mean_size": 6.3}, "PBEsol against r²SCAN+rVV10": {"on_each_member's_sign": {"agree": 3, "disagree": 0}, "on_each_pair's_order": {"agree": 3, "disagree": 0}, "mean_difference": 0.0633, "mean_absolute_difference_as_percent_of_the_mean_size": 10.5, "mean_absolute_difference_in_changes_between_members_as_percent_of_their_mean_size": 10.5}, "LDA against r²SCAN+rVV10": {"on_each_member's_sign": {"agree": 2, "disagree": 1}, "on_each_pair's_order": {"agree": 3, "disagree": 0}, "mean_difference": 2.25, "mean_absolute_difference_as_percent_of_the_mean_size": 373.5, "mean_absolute_difference_in_changes_between_members_as_percent_of_their_mean_size": 174.8}}}, {"quantity": "the tetragonal phase's static permittivity normal to the film, with its fourfold axis at about 55° to the film's normal", "methods_and_checks": ["DFT, for one domain at 0 K, from structures that the learned potential PET-MAD proposed. Each functional has its own relaxations. Against measurements, the static permittivity of stress-free cells in r²SCAN+rVV10 had errors of −31 to +145% (8 values) in HfO2 and its alloys and −11 to +27% (6 values) in ZrO2 and its alloys."], "members": [{"member": "Hf0.5Zr0.5O2", "note": "In every method the tetragonal cell has distorted with the cell's own period, and only 44 to 59% of the Hf and Zr that could have eight bonds keep them. That can halve its permittivity. The tetragonal phase's ions don't respond linearly to fields of ±1 MV/cm in r²SCAN+rVV10, so its linear values may hold only for much smaller ones.", "r²SCAN+rVV10": 30.6, "r²SCAN": 40.6, "PBEsol": 31.4, "LDA": 28.2}, {"member": "HfO2", "note": "In every method the tetragonal cell has distorted with the cell's own period, and only 11 to 33% of the Hf and Zr that could have eight bonds keep them. That can halve its permittivity. The tetragonal phase's ions don't respond linearly to fields of ±1 MV/cm in r²SCAN+rVV10, so its linear values may hold only for much smaller ones.", "r²SCAN+rVV10": 24.2, "r²SCAN": 26.2, "LDA": 23.1}, {"member": "ZrO2", "note": "In every method the tetragonal cell has distorted with the cell's own period, and only 52 to 66% of the Hf and Zr that could have eight bonds keep them. That can halve its permittivity.", "r²SCAN+rVV10": 29.8, "r²SCAN": 30.6, "PBEsol": 30.9, "LDA": 29.2}], "agreement": {"margin": 0.3, "all methods": {"on_each_member's_sign": {"agree": 3, "disagree": 0}, "on_each_pair's_order": {"agree": 2, "disagree": 1}}, "r²SCAN against r²SCAN+rVV10": {"on_each_member's_sign": {"agree": 3, "disagree": 0}, "on_each_pair's_order": {"agree": 3, "disagree": 0}, "mean_difference": 4.27, "mean_absolute_difference_as_percent_of_the_mean_size": 15.1, "mean_absolute_difference_in_changes_between_members_as_percent_of_their_mean_size": 143.7}, "LDA against r²SCAN+rVV10": {"on_each_member's_sign": {"agree": 3, "disagree": 0}, "on_each_pair's_order": {"agree": 2, "disagree": 1}, "mean_difference": -1.37, "mean_absolute_difference_as_percent_of_the_mean_size": 4.8, "mean_absolute_difference_in_changes_between_members_as_percent_of_their_mean_size": 28.1}, "PBEsol against r²SCAN+rVV10": {"on_each_member's_sign": {"agree": 2, "disagree": 0}, "on_each_pair's_order": {"agree": 1, "disagree": 0}, "mean_difference": 0.95, "mean_absolute_difference_as_percent_of_the_mean_size": 3.1, "mean_absolute_difference_in_changes_between_members_as_percent_of_their_mean_size": 37.5}}}, {"quantity": "the monoclinic phase's static permittivity normal to the film, with its long axis (when stress-free) at about 55° to the film's normal, its twofold axis at about 55° to the film's normal and the normal within its obtuse angle", "methods_and_checks": ["DFT, for one domain at 0 K, from structures that the learned potential PET-MAD proposed. Each functional has its own relaxations. Against measurements, the static permittivity of stress-free cells in r²SCAN+rVV10 had errors of −31 to +145% (8 values) in HfO2 and its alloys and −11 to +27% (6 values) in ZrO2 and its alloys."], "members": [{"member": "Hf0.5Zr0.5O2", "r²SCAN+rVV10": 20.5, "r²SCAN": 20.9, "PBEsol": 21.3, "LDA": 20.1}, {"member": "HfO2", "r²SCAN+rVV10": 19.2, "r²SCAN": 19.6, "PBEsol": 20.1, "LDA": 19.1}, {"member": "ZrO2", "r²SCAN+rVV10": 22.0, "r²SCAN": 22.4, "PBEsol": 22.7, "LDA": 21.2}], "agreement": {"margin": 0.2, "all methods": {"on_each_member's_sign": {"agree": 3, "disagree": 0}, "on_each_pair's_order": {"agree": 3, "disagree": 0}}, "r²SCAN against r²SCAN+rVV10": {"on_each_member's_sign": {"agree": 3, "disagree": 0}, "on_each_pair's_order": {"agree": 3, "disagree": 0}, "mean_difference": 0.4, "mean_absolute_difference_as_percent_of_the_mean_size": 1.9, "mean_absolute_difference_in_changes_between_members_as_percent_of_their_mean_size": 0.0}, "PBEsol against r²SCAN+rVV10": {"on_each_member's_sign": {"agree": 3, "disagree": 0}, "on_each_pair's_order": {"agree": 3, "disagree": 0}, "mean_difference": 0.8, "mean_absolute_difference_as_percent_of_the_mean_size": 3.9, "mean_absolute_difference_in_changes_between_members_as_percent_of_their_mean_size": 7.1}, "LDA against r²SCAN+rVV10": {"on_each_member's_sign": {"agree": 3, "disagree": 0}, "on_each_pair's_order": {"agree": 3, "disagree": 0}, "mean_difference": -0.433, "mean_absolute_difference_as_percent_of_the_mean_size": 2.1, "mean_absolute_difference_in_changes_between_members_as_percent_of_their_mean_size": 25.0}}}]}